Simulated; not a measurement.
{"subject": "A step of wet etching: the Ge–N bond of GeF₃–NHGe(OH)₃, attacked in water by water, with 3 further water molecules", "context": "The cluster is a free molecule that stands for one site of the oxidised surface of a nitride of Ge, with no lattice to hold it. The etchant is met in rinses and every aqueous bath. Clusters and etchants are crossed systematically, so this needn't be a workable etch, and one step's rate isn't a film's etch rate.", "cluster_smiles": "[OH][Ge]([OH])([OH])[NH:2][Ge:1]([F])([F])[F]", "etchant_smiles": "[OH2:3]", "numbered_atoms": "1 is the centre, 2 leaves it, and 3 or an atom like it attacks. Protons on N, O, S and halogens are free to move, so the names are of the starting forms.", "total_charge": 0, "method": {"search": "A learned potential (OrbMol-v2), with a correction for the solvent that we fitted to DFT, searched at random for the complexes, intermediates and saddles, with protons passing directly or by way of the other molecules. It kept only paths on which the named etchant breaks the named bond, though a water may bind the centre too, and which leave the cluster's other bonds whole. So an attack by another of the molecules, on another bond or on a capping group may be faster. Most of that search ran on a quicker network that we taught to copy the potential, which then refined the lowest. All structures are closed shells, so no path by way of radicals, or of the solid's own electrons and holes, was searched.", "structures_and_vibrations": "B3LYP-D4 in PySCF, in a C-PCM continuum of water with SMD's radii (but at least 2 Å for metals), then converged the lowest candidates, followed each saddle downhill to both its ends by relaxations in short steps, and gave the vibrations, by differences of its forces. Its basis is def2-SVP on H to F, and def2-TZVP on heavier atoms without the main groups' f functions, with diffuse functions on N, chalcogens and halogens. Every structure, vibration and energy here is from DFT or beyond. ", "energies": "Final energies are single points by PySCF, in the def2-TZVPD basis with density fitting, in SMD's continuum of water at 25 °C, with SMD18's radii for Br and I and at least 2 Å for each metal. Elements past Kr have def2's scalar-relativistic core potentials, and there is no other relativity, no spin–orbit coupling and no counterpoise correction. The second continuum is C-PCM, with 1.2 times the van der Waals radii (1.32 Å for H, and at least 2.4 Å for metals) and no surface tensions. The values in a vacuum are on the same structures. There most ions with two or more negative charges don't bind their last electrons, which only the basis holds in. CCSD(T) is a composite estimate of its basis limit in a vacuum, with ωB97M-V's solvation energy added: Hartree–Fock in quadruple zeta, MP2's correlation extrapolated from triple and quadruple zeta (both by PySCF), and Psi4's DLPNO-CCSD(T) less its local MP2 in triple zeta, with its normal cut-offs, but for a tight one on pairs and looser ones on triples. The bases are jun-cc-pV(n+d)Z for H, B to F and Al to Cl, cc-pwCVnZ for the d block, and aug-cc-pwCVnZ less its highest diffuse shell for the heavier p block, with core potentials from Cu on. The d block's outer cores and the heavier p block's d shells are correlated, and other cores are frozen. On 14 small reactions of ours, the local approximation was 0.014 eV (0.6% of their mean size) from canonical CCSD(T) on average, and at most 0.04 eV (3%), and bound every complex a little too weakly.", "charges_and_bond_orders": "Charges, Wiberg's bond orders (both in intrinsic atomic orbitals) and frontier levels are ωB97M-V's in SMD. Atoms are numbered by their lines in that point's own structure, and angles are in degrees.", "free_energies": "A free energy adds to each method's energy the zero-point and thermal terms of a rigid rotor and harmonic oscillator, with Grimme's free-rotor entropy for soft modes, at 1 mol/L. Each state is the lowest arrangement that was found for it, with no symmetry number or entropy of conformers, so values are for one bond. Changes of conformer and of hydrogen bonds, the moves of protons away from an intermediate's centre or within the reactants' and products' complexes, and a metal's uptake of water are all taken to be fast.", "barriers_and_rates": "The barrier is the largest rise in free energy along the path, from the separate reactants, their complex, or any intermediate that is reached before that rise's top. B3LYP-D4, with estimated thermal terms, judges which minima off the path are so reached. But where such a minimum seemed deep enough to raise the barrier, and its way in lay within about 30 kJ/mol of that top, ωB97M-V at 25 °C settles it for all methods. Every method's barrier is along the path that is lowest by ωB97M-V, which needn't be its own lowest. Rates are Eyring's, with no tunnelling or recrossing. The continuum is that of pure water at 25 °C at every temperature, which is a rough stand-in for a hot or concentrated bath, and its own entropy is counted in the energy. Bringing molecules together costs a gas's entropy here, so a barrier from the separate reactants probably grows too fast with temperature, by roughly 15 kJ/mol in 100 K, and these rates give no reliable activation energy."}, "known_errors": "These calculations missed their check against measurements, in every method. On 31 measured rates of molecules in water, ωB97M-V's barriers are 13 kJ/mol (17%) off on average, which is over a hundredfold in rate. It orders 49 of 53 clearly different pairs of molecules' rates rightly, but its differences are about as far off as the measured ones are large. Against 19 etch rates of Si, Ge and their compounds, each taken as one site's barrier, it's 27 kJ/mol (30%) off, and orders only 16 of 21 clear pairs rightly, so it doesn't predict selectivities. Its 22 activation energies are 30 kJ/mol (51%) too low on average. No molecule tested an oxidation, fluoride's attack on Si, or any bond of Si or Ge but Si–O, and nothing tested HfO₂, ZrO₂, a low-k film or any III–V compound but AlN. In our own tests, three new searches in place of the one, with an earlier and less thorough way of following them up, moved 102 barriers by 4 kJ/mol (6%) on average, 13 of them by over 10, and by at most 26. Converging and vibrating the structures again in a triple-zeta basis on every atom moved 21 smaller cases' barriers by 1.2 kJ/mol (1.4%) on average, and by at most 4. The forces leave out the grid's response. Adding it, on a finer grid, moved 34 structures' free energies by 0.3 kJ/mol on average (0.4% of a typical barrier), and by at most 3.", "separate_reactants": {"about": "The zero of every level is the cluster alone at 1 mol/L, and the etchant together with its waters at 13.8 mol/L, which is pure water's 55.3 shared among such clusters, each in the continuum.", "cluster": {"centre": "Ge6", "centre's_charge": 1.94, "centre's_neighbours": [{"atoms": "Ge6–N5", "group": "NH(Ge), which leaves", "length_ang": 1.775, "bond_order": 0.92, "charge": -1.1, "hydrogen_bonds_accepted": 0}, {"atoms": "Ge6–F7", "group": "F", "length_ang": 1.742, "bond_order": 0.66, "charge": -0.55, "hydrogen_bonds_accepted": 0, "angle_from_the_leaving_atom": 116}, {"atoms": "Ge6–F8", "group": "F", "length_ang": 1.739, "bond_order": 0.67, "charge": -0.55, "hydrogen_bonds_accepted": 0, "angle_from_the_leaving_atom": 112}, {"atoms": "Ge6–F9", "group": "F", "length_ang": 1.742, "bond_order": 0.66, "charge": -0.55, "hydrogen_bonds_accepted": 0, "angle_from_the_leaving_atom": 116}], "highest_filled_eV": -10.963, "lowest_empty_eV": 0.204, "imaginary_modes_counted_as_real_per_cm": ["19i"]}, "etchant_with_its_waters": {"molecules": "4 H₂O", "highest_filled_eV": -11.552}}, "mechanism": "associative: the centre takes a new group, and the bond breaks afterwards", "lowest_path_found": [{"point": "the reactants' complex", "molecules": "Ge₂H₄NO₃F₃ + 4 H₂O", "free_energy_at_25_C_kJ_per_mol": {"ωB97M-V": 11.3, "PBE0-D3(BJ)": 7.2, "r²SCAN-D4": 5.0, "LC-ωPBE-D3(BJ)": 12.9, "ωB97M-V in C-PCM": 22.0}, "energy_without_thermal_terms_by_ωB97M-V_kJ_per_mol": -44.7, "centre": "Ge6", "centre's_charge": 1.93, "centre's_neighbours": [{"atoms": "Ge6–N5", "group": "NH(Ge), which leaves", "length_ang": 1.77, "bond_order": 0.94, "charge": -1.1, "hydrogen_bonds_accepted": 0}, {"atoms": "Ge6–F7", "group": "F", "length_ang": 1.744, "bond_order": 0.66, "charge": -0.55, "hydrogen_bonds_accepted": 0, "angle_from_the_leaving_atom": 119}, {"atoms": "Ge6–F8", "group": "F", "length_ang": 1.745, "bond_order": 0.65, "charge": -0.54, "hydrogen_bonds_accepted": 1, "angle_from_the_leaving_atom": 115}, {"atoms": "Ge6–F9", "group": "F", "length_ang": 1.742, "bond_order": 0.67, "charge": -0.55, "hydrogen_bonds_accepted": 0, "angle_from_the_leaving_atom": 112}], "imaginary_modes_counted_as_real_per_cm": ["28i", "24i"]}, {"point": "held point 1", "what": "No lower saddle was found for this part, in which Ge6–O12 forms. In its place this is the structure relaxed with Ge6–O12 held apart, from which DFT falls to the bonded side when it's let go.", "force_left_on_that_bond_eV_per_ang": 0.01, "free_energy_at_25_C_kJ_per_mol": {"ωB97M-V": 16.5, "PBE0-D3(BJ)": 12.9, "r²SCAN-D4": 10.1, "LC-ωPBE-D3(BJ)": 18.0, "ωB97M-V in C-PCM": 16.3}, "energy_without_thermal_terms_by_ωB97M-V_kJ_per_mol": -38.8, "centre": "Ge6", "centre's_charge": 1.93, "centre's_neighbours": [{"atoms": "Ge6–N5", "group": "NH(Ge), which leaves", "length_ang": 1.771, "bond_order": 0.93, "charge": -1.1, "hydrogen_bonds_accepted": 0}, {"atoms": "Ge6–F7", "group": "F", "length_ang": 1.736, "bond_order": 0.67, "charge": -0.55, "hydrogen_bonds_accepted": 0, "angle_from_the_leaving_atom": 115}, {"atoms": "Ge6–F8", "group": "F", "length_ang": 1.742, "bond_order": 0.66, "charge": -0.55, "hydrogen_bonds_accepted": 0, "angle_from_the_leaving_atom": 114}, {"atoms": "Ge6–F9", "group": "F", "length_ang": 1.748, "bond_order": 0.65, "charge": -0.56, "hydrogen_bonds_accepted": 0, "angle_from_the_leaving_atom": 116}, {"atoms": "Ge6–O12", "group": "OH₂", "length_ang": 3.46, "bond_order": 0, "charge": -0.78, "hydrogen_bonds_accepted": 1, "angle_from_the_leaving_atom": 78}]}, {"point": "intermediate 1", "what": "an adduct", "molecules": "Ge₂H₆NO₄F₃ + 3 H₂O", "free_energy_at_25_C_kJ_per_mol": {"ωB97M-V": -15.7, "PBE0-D3(BJ)": -16.3, "r²SCAN-D4": -25.0, "LC-ωPBE-D3(BJ)": -12.7, "ωB97M-V in C-PCM": -12.1}, "energy_without_thermal_terms_by_ωB97M-V_kJ_per_mol": -82.9, "centre": "Ge6", "centre's_charge": 1.84, "centre's_neighbours": [{"atoms": "Ge6–N5", "group": "NH(Ge), which leaves", "length_ang": 1.814, "bond_order": 0.84, "charge": -1.1, "hydrogen_bonds_accepted": 0}, {"atoms": "Ge6–F7", "group": "F", "length_ang": 1.778, "bond_order": 0.6, "charge": -0.59, "hydrogen_bonds_accepted": 0, "angle_from_the_leaving_atom": 123}, {"atoms": "Ge6–F8", "group": "F", "length_ang": 1.819, "bond_order": 0.54, "charge": -0.62, "hydrogen_bonds_accepted": 0, "angle_from_the_leaving_atom": 94}, {"atoms": "Ge6–F9", "group": "F", "length_ang": 1.777, "bond_order": 0.6, "charge": -0.59, "hydrogen_bonds_accepted": 0, "angle_from_the_leaving_atom": 120}, {"atoms": "Ge6–O10", "group": "OH₂", "length_ang": 1.963, "bond_order": 0.45, "charge": -0.7, "hydrogen_bonds_accepted": 0, "angle_from_the_leaving_atom": 97}]}, {"point": "saddle 1", "what": "Between the two ends of its descents, H24 moves from O13 to O10.", "unstable_mode_per_cm": "375i", "that_mode_mostly_changes": ["O10–H24", "O13–H24"], "free_energy_at_25_C_kJ_per_mol": {"ωB97M-V": -22.7, "PBE0-D3(BJ)": -24.5, "r²SCAN-D4": -36.9, "LC-ωPBE-D3(BJ)": -22.0, "ωB97M-V in C-PCM": -23.4}, "energy_without_thermal_terms_by_ωB97M-V_kJ_per_mol": -79.1, "note": "By ωB97M-V, with the thermal terms, it lies under a neighbouring minimum, and so is no barrier from that side.", "centre": "Ge6", "centre's_charge": 1.83, "centre's_neighbours": [{"atoms": "Ge6–N5", "group": "NH(Ge), which leaves", "length_ang": 1.816, "bond_order": 0.82, "charge": -1.09, "hydrogen_bonds_accepted": 0}, {"atoms": "Ge6–F7", "group": "F", "length_ang": 1.854, "bond_order": 0.47, "charge": -0.63, "hydrogen_bonds_accepted": 0, "angle_from_the_leaving_atom": 90}, {"atoms": "Ge6–F8", "group": "F", "length_ang": 1.825, "bond_order": 0.53, "charge": -0.63, "hydrogen_bonds_accepted": 0, "angle_from_the_leaving_atom": 95}, {"atoms": "Ge6–F9", "group": "F", "length_ang": 1.776, "bond_order": 0.61, "charge": -0.58, "hydrogen_bonds_accepted": 0, "angle_from_the_leaving_atom": 124}, {"atoms": "Ge6–O13", "group": "OH₂", "length_ang": 1.844, "bond_order": 0.6, "charge": -0.73, "hydrogen_bonds_accepted": 0, "angle_from_the_leaving_atom": 123}], "other_changing_bonds": [{"atoms": "O10–H24", "length_ang": 1.282, "bond_order": 0.35}, {"atoms": "O13–H24", "length_ang": 1.149, "bond_order": 0.48}]}, {"point": "intermediate 2", "what": "an adduct", "molecules": "Ge₂H₅NO₄F₃⁻ + H₃O⁺ + 2 H₂O", "free_energy_at_25_C_kJ_per_mol": {"ωB97M-V": -24.4, "PBE0-D3(BJ)": -28.0, "r²SCAN-D4": -38.1, "LC-ωPBE-D3(BJ)": -24.4, "ωB97M-V in C-PCM": -19.7}, "energy_without_thermal_terms_by_ωB97M-V_kJ_per_mol": -93.1, "centre": "Ge6", "centre's_charge": 1.81, "centre's_neighbours": [{"atoms": "Ge6–N5", "group": "NH(Ge), which leaves", "length_ang": 1.824, "bond_order": 0.81, "charge": -1.09, "hydrogen_bonds_accepted": 0}, {"atoms": "Ge6–F7", "group": "F", "length_ang": 1.778, "bond_order": 0.6, "charge": -0.59, "hydrogen_bonds_accepted": 0, "angle_from_the_leaving_atom": 117}, {"atoms": "Ge6–F8", "group": "F", "length_ang": 1.852, "bond_order": 0.48, "charge": -0.61, "hydrogen_bonds_accepted": 1, "angle_from_the_leaving_atom": 93}, {"atoms": "Ge6–F9", "group": "F", "length_ang": 1.878, "bond_order": 0.46, "charge": -0.62, "hydrogen_bonds_accepted": 1, "angle_from_the_leaving_atom": 90}, {"atoms": "Ge6–O12", "group": "OH", "length_ang": 1.803, "bond_order": 0.71, "charge": -0.83, "hydrogen_bonds_accepted": 1, "angle_from_the_leaving_atom": 129}]}, {"point": "saddle 2", "what": "Between the two ends of its descents, H24 moves from O13 to N5.", "unstable_mode_per_cm": "900i", "that_mode_mostly_changes": ["N5–H24", "O13–H24"], "free_energy_at_25_C_kJ_per_mol": {"ωB97M-V": -18.6, "PBE0-D3(BJ)": -23.7, "r²SCAN-D4": -37.6, "LC-ωPBE-D3(BJ)": -17.8, "ωB97M-V in C-PCM": -7.1}, "energy_without_thermal_terms_by_ωB97M-V_kJ_per_mol": -82.0, "centre": "Ge6", "centre's_charge": 1.84, "centre's_neighbours": [{"atoms": "Ge6–N5", "group": "NH(Ge), which leaves", "length_ang": 1.893, "bond_order": 0.67, "charge": -0.99, "hydrogen_bonds_accepted": 1}, {"atoms": "Ge6–F7", "group": "F", "length_ang": 1.849, "bond_order": 0.48, "charge": -0.62, "hydrogen_bonds_accepted": 0, "angle_from_the_leaving_atom": 90}, {"atoms": "Ge6–F8", "group": "F", "length_ang": 1.777, "bond_order": 0.62, "charge": -0.58, "hydrogen_bonds_accepted": 0, "angle_from_the_leaving_atom": 121}, {"atoms": "Ge6–F9", "group": "F", "length_ang": 1.831, "bond_order": 0.52, "charge": -0.63, "hydrogen_bonds_accepted": 0, "angle_from_the_leaving_atom": 91}, {"atoms": "Ge6–O11", "group": "OH", "length_ang": 1.793, "bond_order": 0.74, "charge": -0.84, "hydrogen_bonds_accepted": 1, "angle_from_the_leaving_atom": 118}], "other_changing_bonds": [{"atoms": "N5–H24", "length_ang": 1.331, "bond_order": 0.39}, {"atoms": "O13–H24", "length_ang": 1.193, "bond_order": 0.44}]}, {"point": "intermediate 3", "what": "an adduct", "molecules": "Ge₂H₆NO₄F₃ + 3 H₂O", "free_energy_at_25_C_kJ_per_mol": {"ωB97M-V": -35.0, "PBE0-D3(BJ)": -36.8, "r²SCAN-D4": -47.9, "LC-ωPBE-D3(BJ)": -32.0, "ωB97M-V in C-PCM": -25.3}, "energy_without_thermal_terms_by_ωB97M-V_kJ_per_mol": -108.7, "centre": "Ge6", "centre's_charge": 1.86, "centre's_neighbours": [{"atoms": "Ge6–N5", "group": "NH₂(Ge), which leaves", "length_ang": 1.944, "bond_order": 0.59, "charge": -0.9, "hydrogen_bonds_accepted": 0}, {"atoms": "Ge6–F7", "group": "F", "length_ang": 1.842, "bond_order": 0.5, "charge": -0.61, "hydrogen_bonds_accepted": 1, "angle_from_the_leaving_atom": 89}, {"atoms": "Ge6–F8", "group": "F", "length_ang": 1.769, "bond_order": 0.63, "charge": -0.57, "hydrogen_bonds_accepted": 0, "angle_from_the_leaving_atom": 117}, {"atoms": "Ge6–F9", "group": "F", "length_ang": 1.813, "bond_order": 0.54, "charge": -0.62, "hydrogen_bonds_accepted": 0, "angle_from_the_leaving_atom": 89}, {"atoms": "Ge6–O12", "group": "OH", "length_ang": 1.785, "bond_order": 0.76, "charge": -0.83, "hydrogen_bonds_accepted": 1, "angle_from_the_leaving_atom": 120}]}, {"point": "saddle 3", "what": "Between the two ends of its descents, Ge6–O12 forms.", "unstable_mode_per_cm": "64i", "that_mode_mostly_changes": ["Ge6–O12"], "free_energy_at_25_C_kJ_per_mol": {"ωB97M-V": -23.1, "PBE0-D3(BJ)": -20.4, "r²SCAN-D4": -34.7, "LC-ωPBE-D3(BJ)": -18.8, "ωB97M-V in C-PCM": -15.7}, "energy_without_thermal_terms_by_ωB97M-V_kJ_per_mol": -92.6, "centre": "Ge6", "centre's_charge": 1.85, "centre's_neighbours": [{"atoms": "Ge6–N5", "group": "NH₂(Ge), which leaves", "length_ang": 2.022, "bond_order": 0.5, "charge": -0.89, "hydrogen_bonds_accepted": 0}, {"atoms": "Ge6–F7", "group": "F", "length_ang": 1.772, "bond_order": 0.6, "charge": -0.59, "hydrogen_bonds_accepted": 0, "angle_from_the_leaving_atom": 90}, {"atoms": "Ge6–F8", "group": "F", "length_ang": 1.776, "bond_order": 0.59, "charge": -0.58, "hydrogen_bonds_accepted": 0, "angle_from_the_leaving_atom": 86}, {"atoms": "Ge6–F9", "group": "F", "length_ang": 1.807, "bond_order": 0.57, "charge": -0.6, "hydrogen_bonds_accepted": 0, "angle_from_the_leaving_atom": 175}, {"atoms": "Ge6–O12", "group": "OH₂", "length_ang": 3.235, "bond_order": 0.04, "charge": -0.83, "hydrogen_bonds_accepted": 0, "angle_from_the_leaving_atom": 93}, {"atoms": "Ge6–O13", "group": "OH", "length_ang": 1.789, "bond_order": 0.74, "charge": -0.83, "hydrogen_bonds_accepted": 1, "angle_from_the_leaving_atom": 89}]}, {"point": "intermediate 4", "what": "an adduct", "molecules": "Ge₂H₈NO₅F₃ + 2 H₂O", "free_energy_at_25_C_kJ_per_mol": {"ωB97M-V": -56.9, "PBE0-D3(BJ)": -53.9, "r²SCAN-D4": -71.9, "LC-ωPBE-D3(BJ)": -53.8, "ωB97M-V in C-PCM": -46.1}, "energy_without_thermal_terms_by_ωB97M-V_kJ_per_mol": -134.7, "centre": "Ge6", "centre's_charge": 1.8, "centre's_neighbours": [{"atoms": "Ge6–N5", "group": "NH₂(Ge), which leaves", "length_ang": 2.082, "bond_order": 0.44, "charge": -0.89, "hydrogen_bonds_accepted": 0}, {"atoms": "Ge6–F7", "group": "F", "length_ang": 1.825, "bond_order": 0.53, "charge": -0.63, "hydrogen_bonds_accepted": 0, "angle_from_the_leaving_atom": 87}, {"atoms": "Ge6–F8", "group": "F", "length_ang": 1.824, "bond_order": 0.53, "charge": -0.62, "hydrogen_bonds_accepted": 0, "angle_from_the_leaving_atom": 85}, {"atoms": "Ge6–F9", "group": "F", "length_ang": 1.816, "bond_order": 0.54, "charge": -0.62, "hydrogen_bonds_accepted": 0, "angle_from_the_leaving_atom": 175}, {"atoms": "Ge6–O12", "group": "OH₂", "length_ang": 1.966, "bond_order": 0.44, "charge": -0.69, "hydrogen_bonds_accepted": 0, "angle_from_the_leaving_atom": 91}, {"atoms": "Ge6–O13", "group": "OH", "length_ang": 1.849, "bond_order": 0.62, "charge": -0.86, "hydrogen_bonds_accepted": 1, "angle_from_the_leaving_atom": 91}]}, {"point": "saddle 4", "what": "Between the two ends of its descents, Ge6–N5 breaks.", "unstable_mode_per_cm": "56i", "that_mode_mostly_changes": ["N5–Ge6"], "free_energy_at_25_C_kJ_per_mol": {"ωB97M-V": -14.4, "PBE0-D3(BJ)": -13.8, "r²SCAN-D4": -28.5, "LC-ωPBE-D3(BJ)": -9.4, "ωB97M-V in C-PCM": -16.7}, "energy_without_thermal_terms_by_ωB97M-V_kJ_per_mol": -84.3, "centre": "Ge6", "centre's_charge": 1.89, "centre's_neighbours": [{"atoms": "Ge6–N5", "group": "NH₂(Ge), which leaves", "length_ang": 3.336, "bond_order": 0.03, "charge": -0.97, "hydrogen_bonds_accepted": 0}, {"atoms": "Ge6–F7", "group": "F", "length_ang": 1.772, "bond_order": 0.6, "charge": -0.58, "hydrogen_bonds_accepted": 0, "angle_from_the_leaving_atom": 64}, {"atoms": "Ge6–F8", "group": "F", "length_ang": 1.767, "bond_order": 0.61, "charge": -0.58, "hydrogen_bonds_accepted": 0, "angle_from_the_leaving_atom": 171}, {"atoms": "Ge6–F9", "group": "F", "length_ang": 1.81, "bond_order": 0.56, "charge": -0.61, "hydrogen_bonds_accepted": 0, "angle_from_the_leaving_atom": 92}, {"atoms": "Ge6–O12", "group": "OH₂", "length_ang": 1.929, "bond_order": 0.48, "charge": -0.7, "hydrogen_bonds_accepted": 0, "angle_from_the_leaving_atom": 84}, {"atoms": "Ge6–O13", "group": "OH", "length_ang": 1.787, "bond_order": 0.74, "charge": -0.83, "hydrogen_bonds_accepted": 1, "angle_from_the_leaving_atom": 74}]}, {"point": "the products' complex", "molecules": "GeH₂O₂F₃⁻ + GeH₆NO₃⁺ + 2 H₂O", "free_energy_at_25_C_kJ_per_mol": {"ωB97M-V": -70.4, "PBE0-D3(BJ)": -72.8, "r²SCAN-D4": -85.3, "LC-ωPBE-D3(BJ)": -69.8, "ωB97M-V in C-PCM": -61.3}, "energy_without_thermal_terms_by_ωB97M-V_kJ_per_mol": -140.6, "centre": "Ge6", "centre's_charge": 1.86, "centre's_neighbours": [{"atoms": "Ge6–N5", "group": "NH₃(Ge), which leaves", "length_ang": 3.799, "bond_order": 0, "charge": -0.77, "hydrogen_bonds_accepted": 0}, {"atoms": "Ge6–F7", "group": "F", "length_ang": 1.772, "bond_order": 0.61, "charge": -0.58, "hydrogen_bonds_accepted": 0}, {"atoms": "Ge6–F8", "group": "F", "length_ang": 1.847, "bond_order": 0.49, "charge": -0.6, "hydrogen_bonds_accepted": 1}, {"atoms": "Ge6–F9", "group": "F", "length_ang": 1.847, "bond_order": 0.49, "charge": -0.61, "hydrogen_bonds_accepted": 1}, {"atoms": "Ge6–O12", "group": "OH", "length_ang": 1.796, "bond_order": 0.72, "charge": -0.83, "hydrogen_bonds_accepted": 1}, {"atoms": "Ge6–O13", "group": "OH", "length_ang": 1.792, "bond_order": 0.73, "charge": -0.84, "hydrogen_bonds_accepted": 1}]}], "barrier": {"at_25_C_kJ_per_mol": {"ωB97M-V": 42.4, "PBE0-D3(BJ)": 40.1, "r²SCAN-D4": 43.4, "LC-ωPBE-D3(BJ)": 44.4, "ωB97M-V in C-PCM": 29.4}, "range_over_the_methods_kJ_per_mol": 15.0, "that_range_as_percent_of_ωB97M-V's_barrier": 35, "by_ωB97M-V_it_runs": "from intermediate 4 to saddle 4", "its_parts_by_ωB97M-V_kJ_per_mol": {"energy_in_a_vacuum": -14.0, "the_continuum": 64.3, "zero_point_energy": -6.6, "thermal_enthalpy": -0.2, "minus_T_times_entropy": -1.1}, "the_same_rise_by_the_structures'_B3LYP-D4_kJ_per_mol": 43.9}, "rates": [{"celsius": 25, "barrier_by_ωB97M-V_kJ_per_mol": 42.4, "log10_of_the_rate_per_second_in_pure_water": {"ωB97M-V": 5.4, "PBE0-D3(BJ)": 5.8, "r²SCAN-D4": 5.2, "LC-ωPBE-D3(BJ)": 5.0, "ωB97M-V in C-PCM": 7.6}}, {"celsius": 80, "barrier_by_ωB97M-V_kJ_per_mol": 42.5, "log10_of_the_rate_per_second_in_pure_water": {"ωB97M-V": 6.6, "PBE0-D3(BJ)": 6.9, "r²SCAN-D4": 6.4, "LC-ωPBE-D3(BJ)": 6.3, "ωB97M-V in C-PCM": 8.3}}, {"celsius": 160, "barrier_by_ωB97M-V_kJ_per_mol": 42.7, "log10_of_the_rate_per_second_in_pure_water": {"ωB97M-V": 7.8, "PBE0-D3(BJ)": 8.1, "r²SCAN-D4": 7.7, "LC-ωPBE-D3(BJ)": 7.6, "ωB97M-V in C-PCM": 7.6}}], "another_path": {"mechanism": "associative: the centre takes a new group, and the bond breaks afterwards", "points": ["the reactants' complex", "held point 1", "intermediate 1", "saddle 1", "intermediate 2", "saddle 2", "intermediate 3", "saddle 3", "intermediate 4", {"point": "saddle 5", "what": "Between the two ends of its descents, H20 moves from O12 to O11.", "unstable_mode_per_cm": "520i", "that_mode_mostly_changes": ["O11–H20", "O12–H20"], "free_energy_at_25_C_kJ_per_mol": {"ωB97M-V": -48.4, "PBE0-D3(BJ)": -50.6, "r²SCAN-D4": -70.2, "LC-ωPBE-D3(BJ)": -47.8, "ωB97M-V in C-PCM": -35.0}, "energy_without_thermal_terms_by_ωB97M-V_kJ_per_mol": -118.6, "note": "By ωB97M-V, with the thermal terms, it lies under a neighbouring minimum, and so is no barrier from that side.", "centre": "Ge6", "centre's_charge": 1.79, "centre's_neighbours": [{"atoms": "Ge6–N5", "group": "NH₂(Ge), which leaves", "length_ang": 2.099, "bond_order": 0.42, "charge": -0.89, "hydrogen_bonds_accepted": 0}, {"atoms": "Ge6–F7", "group": "F", "length_ang": 1.819, "bond_order": 0.54, "charge": -0.63, "hydrogen_bonds_accepted": 0, "angle_from_the_leaving_atom": 175}, {"atoms": "Ge6–F8", "group": "F", "length_ang": 1.857, "bond_order": 0.48, "charge": -0.6, "hydrogen_bonds_accepted": 1, "angle_from_the_leaving_atom": 87}, {"atoms": "Ge6–F9", "group": "F", "length_ang": 1.83, "bond_order": 0.52, "charge": -0.63, "hydrogen_bonds_accepted": 0, "angle_from_the_leaving_atom": 86}, {"atoms": "Ge6–O12", "group": "OH₂", "length_ang": 1.913, "bond_order": 0.51, "charge": -0.75, "hydrogen_bonds_accepted": 0, "angle_from_the_leaving_atom": 91}, {"atoms": "Ge6–O13", "group": "OH", "length_ang": 1.844, "bond_order": 0.63, "charge": -0.86, "hydrogen_bonds_accepted": 1, "angle_from_the_leaving_atom": 90}], "other_changing_bonds": [{"atoms": "O11–H20", "length_ang": 1.217, "bond_order": 0.41}, {"atoms": "O12–H20", "length_ang": 1.198, "bond_order": 0.43}]}, {"point": "intermediate 5", "what": "an adduct", "molecules": "Ge₂H₇NO₅F₃⁻ + H₃O⁺ + H₂O", "free_energy_at_25_C_kJ_per_mol": {"ωB97M-V": -42.5, "PBE0-D3(BJ)": -44.4, "r²SCAN-D4": -63.7, "LC-ωPBE-D3(BJ)": -41.6, "ωB97M-V in C-PCM": -26.8}, "energy_without_thermal_terms_by_ωB97M-V_kJ_per_mol": -119.3, "centre": "Ge6", "centre's_charge": 1.79, "centre's_neighbours": [{"atoms": "Ge6–N5", "group": "NH₂(Ge), which leaves", "length_ang": 2.11, "bond_order": 0.41, "charge": -0.89, "hydrogen_bonds_accepted": 0}, {"atoms": "Ge6–F7", "group": "F", "length_ang": 1.824, "bond_order": 0.53, "charge": -0.63, "hydrogen_bonds_accepted": 0, "angle_from_the_leaving_atom": 173}, {"atoms": "Ge6–F8", "group": "F", "length_ang": 1.857, "bond_order": 0.48, "charge": -0.6, "hydrogen_bonds_accepted": 1, "angle_from_the_leaving_atom": 85}, {"atoms": "Ge6–F9", "group": "F", "length_ang": 1.837, "bond_order": 0.51, "charge": -0.63, "hydrogen_bonds_accepted": 0, "angle_from_the_leaving_atom": 85}, {"atoms": "Ge6–O12", "group": "OH", "length_ang": 1.877, "bond_order": 0.56, "charge": -0.81, "hydrogen_bonds_accepted": 1, "angle_from_the_leaving_atom": 91}, {"atoms": "Ge6–O13", "group": "OH", "length_ang": 1.86, "bond_order": 0.6, "charge": -0.86, "hydrogen_bonds_accepted": 1, "angle_from_the_leaving_atom": 92}]}, {"point": "saddle 6", "what": "Between the two ends of its descents, Ge6–N5 breaks.", "unstable_mode_per_cm": "51i", "that_mode_mostly_changes": ["N5–Ge6"], "free_energy_at_25_C_kJ_per_mol": {"ωB97M-V": -13.2, "PBE0-D3(BJ)": -14.1, "r²SCAN-D4": -30.7, "LC-ωPBE-D3(BJ)": -9.5, "ωB97M-V in C-PCM": -10.8}, "energy_without_thermal_terms_by_ωB97M-V_kJ_per_mol": -83.6, "centre": "Ge6", "centre's_charge": 1.85, "centre's_neighbours": [{"atoms": "Ge6–N5", "group": "NH₂(Ge), which leaves", "length_ang": 3.195, "bond_order": 0.05, "charge": -0.97, "hydrogen_bonds_accepted": 0}, {"atoms": "Ge6–F7", "group": "F", "length_ang": 1.779, "bond_order": 0.59, "charge": -0.6, "hydrogen_bonds_accepted": 0, "angle_from_the_leaving_atom": 180}, {"atoms": "Ge6–F8", "group": "F", "length_ang": 1.854, "bond_order": 0.47, "charge": -0.59, "hydrogen_bonds_accepted": 1, "angle_from_the_leaving_atom": 88}, {"atoms": "Ge6–F9", "group": "F", "length_ang": 1.837, "bond_order": 0.52, "charge": -0.63, "hydrogen_bonds_accepted": 0, "angle_from_the_leaving_atom": 87}, {"atoms": "Ge6–O12", "group": "OH", "length_ang": 1.801, "bond_order": 0.72, "charge": -0.83, "hydrogen_bonds_accepted": 1, "angle_from_the_leaving_atom": 73}, {"atoms": "Ge6–O13", "group": "OH", "length_ang": 1.801, "bond_order": 0.72, "charge": -0.83, "hydrogen_bonds_accepted": 1, "angle_from_the_leaving_atom": 73}]}, "the products' complex"], "barrier_at_25_C_kJ_per_mol": {"ωB97M-V": 43.7, "PBE0-D3(BJ)": 39.7, "r²SCAN-D4": 41.2, "LC-ωPBE-D3(BJ)": 44.3, "ωB97M-V in C-PCM": 35.3}}, "net_reaction": {"about": "That bond's reaction with the neutral reagent, between separate molecules in the continuum with no explicit water, each at 1 mol/L but for water, which is pure. Against eight measured equilibria, ωB97M-V's net reactions are 28 kJ/mol (109%) too favourable for the four in which HF replaces a borate's OH, and 6 (47%) off on average for the rest.", "smiles": "O + [OH][Ge]([OH])([OH])[NH][Ge]([F])([F])[F] >> [NH2][Ge]([OH])([OH])[OH] + [OH][Ge]([F])([F])[F]", "free_energy_at_25_C_kJ_per_mol": {"ωB97M-V": -6.6, "PBE0-D3(BJ)": -5.9, "r²SCAN-D4": -9.8, "LC-ωPBE-D3(BJ)": -2.9, "CCSD(T)": -5.9, "ωB97M-V in C-PCM": -6.3}, "energy_without_thermal_terms_by_ωB97M-V_kJ_per_mol": 9.1}, "starts_in_the_search": 9488, "series": ["MF₃–NHM(OH)₃, in which what changes is the element M", "GeF₃–NHGe(OH)₃ with each etchant"], "structures_ang": {"the separate cluster": ["O 1.039 1.197 2.059", "Ge 0.008 0.064 1.167", "O 0.820 -1.444 0.696", "O -1.320 -0.127 2.325", "N -0.553 0.661 -0.472", "Ge -0.127 0.010 -2.067", "F 1.577 -0.070 -2.419", "F -0.810 0.944 -3.364", "F -0.643 -1.625 -2.378", "H 1.825 1.457 1.552", "H 1.351 -1.845 1.404", "H -2.018 -0.716 1.994", "H -1.149 1.492 -0.496"], "the reactants' complex": ["O -0.107 0.336 -1.434", "Ge 0.196 -1.258 -0.697", "O 1.701 -2.017 -1.222", "O -1.073 -2.365 -1.212", "N 0.267 -0.999 1.133", "Ge -0.397 0.282 2.159", "F -2.117 0.312 2.448", "F -0.095 1.904 1.593", "F 0.267 0.239 3.769", "O 3.625 -0.256 -0.444", "O -3.427 -1.359 -0.334", "O -2.625 1.229 -0.759", "O 1.909 1.951 -0.557", "H 0.608 0.982 -1.199", "H 2.475 -1.444 -0.973", "H -1.965 -2.057 -0.889", "H 0.590 -1.807 1.673", "H 4.350 -0.127 -1.074", "H 3.103 0.578 -0.479", "H -3.521 -1.513 0.619", "H -3.214 -0.395 -0.418", "H -1.693 1.005 -0.992", "H -2.561 1.764 0.045", "H 1.532 2.264 0.283", "H 2.172 2.751 -1.039"], "held point 1": ["O -2.032 -0.665 -0.464", "Ge -0.542 -1.614 -0.416", "O -0.953 -3.312 -0.738", "O 0.216 -1.668 1.184", "N 0.639 -0.945 -1.661", "Ge 0.497 0.407 -2.797", "F -0.735 1.570 -2.420", "F 1.969 1.313 -3.007", "F 0.109 -0.029 -4.444", "O -1.073 -0.090 3.074", "O -1.471 1.580 0.974", "O 1.128 2.043 0.186", "O 2.367 -0.106 1.287", "H -1.916 0.211 -0.014", "H -1.381 -3.436 -1.601", "H 1.057 -1.120 1.216", "H 1.537 -1.433 -1.726", "H 0.186 1.957 0.468", "H -1.411 1.095 1.837", "H -2.100 2.305 1.108", "H -0.670 -0.755 2.468", "H 1.419 2.901 0.528", "H -1.876 -0.513 3.415", "H 3.048 -0.408 0.667", "H 1.986 0.713 0.876"], "intermediate 1": ["O -0.283 -1.740 -0.417", "Ge -1.196 -0.908 0.874", "O -0.154 -0.676 2.294", "O -2.465 -1.973 1.522", "N -1.990 0.600 0.219", "Ge -1.333 2.221 -0.259", "F -0.440 3.280 0.857", "F -2.868 3.114 0.133", "F -1.472 2.769 -1.944", "O 0.445 1.593 -0.807", "O 1.999 0.567 1.040", "O 2.392 -2.004 0.187", "O 0.346 -0.272 -2.597", "H 0.650 -1.935 -0.152", "H 0.646 -0.157 2.050", "H 2.330 -0.307 0.720", "H -2.949 0.692 0.563", "H 0.430 0.914 -1.565", "H -3.162 -2.163 0.874", "H -0.382 -0.156 -3.227", "H 2.770 1.062 1.358", "H 2.661 -2.635 0.874", "H 2.943 -2.215 -0.584", "H 0.016 -0.917 -1.922", "H 1.067 1.247 -0.092"], "saddle 1": ["O 1.207 -1.834 0.676", "Ge -0.471 -2.449 0.903", "O -0.620 -3.227 2.495", "O -0.764 -3.821 -0.190", "N -1.613 -1.056 0.696", "Ge -1.834 -0.129 -0.850", "F -0.968 -1.473 -1.788", "F -2.689 1.275 -0.057", "F -3.229 -0.341 -1.930", "O 1.697 0.235 -0.998", "O -0.171 3.379 -0.526", "O 2.309 2.495 0.411", "O -0.546 1.007 -1.520", "H -0.749 3.639 0.208", "H -0.338 -2.651 3.223", "H -0.910 -3.479 -1.090", "H -1.949 -0.610 1.549", "H 2.038 0.986 -0.449", "H 1.570 -0.534 -0.378", "H 1.871 -2.543 0.663", "H 0.703 3.184 -0.115", "H 3.095 2.999 0.145", "H 2.393 2.388 1.373", "H 0.517 0.617 -1.325", "H -0.548 1.944 -1.126"], "intermediate 2": ["O 0.396 -2.290 0.819", "Ge -1.273 -1.618 0.804", "O -2.008 -2.462 2.190", "O -2.124 -2.060 -0.688", "N -1.110 0.173 1.001", "Ge -1.273 1.536 -0.200", "F -2.619 2.674 0.036", "F -2.330 0.540 -1.350", "F -0.203 2.634 0.886", "O 1.235 -0.192 -2.461", "O 2.217 -0.741 -0.184", "O -0.223 1.931 -1.612", "O 2.247 1.456 1.154", "H 0.458 -3.255 0.734", "H -2.954 -2.263 2.287", "H -2.319 -1.235 -1.183", "H -0.566 0.436 1.823", "H 1.886 0.091 -3.122", "H 1.863 -0.516 -1.132", "H 2.207 0.124 0.370", "H 1.547 -1.384 0.225", "H 0.452 2.578 -1.350", "H 0.685 0.609 -2.261", "H 1.381 1.923 1.121", "H 2.427 1.311 2.096"], "saddle 2": ["O -1.847 0.969 1.881", "Ge -0.128 0.978 1.390", "O 0.558 2.434 2.135", "O 0.674 -0.485 1.972", "N -0.249 0.969 -0.480", "Ge 1.341 1.221 -1.476", "F 2.301 1.293 0.103", "F 1.933 2.855 -1.846", "F 0.405 1.238 -3.049", "O 1.279 -2.141 -0.161", "O 2.284 -0.232 -1.938", "O -2.942 -1.408 0.917", "O -1.136 -1.335 -0.997", "H -1.976 1.121 2.832", "H 1.485 2.547 1.863", "H 0.924 -1.108 1.245", "H -0.974 1.625 -0.797", "H 1.731 -2.995 -0.080", "H -0.355 -1.882 -0.715", "H 1.797 -1.605 -0.806", "H 2.041 -0.521 -2.834", "H -2.694 -0.550 1.333", "H -1.858 -1.465 -0.305", "H -0.737 -0.228 -0.800", "H -3.856 -1.294 0.613"], "intermediate 3": ["O 2.086 2.574 0.516", "Ge 0.790 1.633 -0.223", "O -0.348 2.842 -0.789", "O 1.391 0.535 -1.460", "N -0.088 0.561 1.129", "Ge 0.894 -0.863 2.018", "F 2.463 0.037 1.669", "F 1.208 -0.654 3.746", "F -0.682 -1.671 2.404", "O -2.481 1.657 -1.887", "O -2.093 -0.652 -0.489", "O 1.423 -2.289 1.084", "O 0.156 -1.893 -1.374", "H 2.666 1.984 1.031", "H -1.140 2.432 -1.244", "H 0.932 -0.345 -1.490", "H -0.441 1.199 1.859", "H -2.418 0.771 -1.454", "H -2.383 1.486 -2.836", "H -1.404 -1.240 -0.883", "H -0.937 0.132 0.688", "H -2.801 -1.232 -0.173", "H 2.351 -2.191 0.809", "H 0.593 -2.262 -0.574", "H 0.264 -2.551 -2.077"], "saddle 3": ["O -0.753 1.761 -1.699", "Ge -0.890 0.039 -1.405", "O 0.670 -0.758 -1.606", "O -2.198 -0.625 -2.398", "N -1.573 -0.316 0.353", "Ge -0.505 -0.014 2.044", "F -1.986 -0.147 3.008", "F -0.359 1.677 1.518", "F 0.531 0.363 3.475", "O 0.538 -3.156 -0.458", "O 1.439 2.996 -0.660", "O 2.256 0.502 0.440", "O 0.287 -1.596 1.777", "H 0.057 2.188 -1.313", "H 0.386 -2.709 0.407", "H -2.018 -0.564 -3.351", "H 2.013 3.430 -1.312", "H -0.286 -3.629 -0.651", "H 0.639 -1.707 -1.285", "H 1.190 3.698 -0.037", "H -1.885 -1.297 0.367", "H 2.060 1.415 0.150", "H 1.829 -0.042 -0.250", "H 0.988 -1.750 2.433", "H -2.431 0.243 0.452"], "intermediate 4": ["O -2.716 -0.102 -2.322", "Ge -1.176 -0.091 -1.449", "O 0.008 0.821 -2.381", "O -0.750 -1.791 -1.225", "N -1.357 0.675 0.285", "Ge -0.300 -0.028 1.935", "F -1.875 0.023 2.856", "F 0.025 1.734 2.277", "F 0.634 -0.492 3.422", "O 2.022 -1.864 -0.793", "O 1.748 2.110 -0.672", "O 1.372 0.009 0.903", "O -0.526 -1.780 1.392", "H -2.964 0.772 -2.667", "H 0.668 1.291 -1.814", "H -0.721 -1.962 -0.235", "H 2.659 2.277 -0.964", "H 2.283 -2.709 -0.397", "H 1.126 -2.018 -1.165", "H 1.417 2.964 -0.348", "H -2.345 0.605 0.560", "H 1.553 0.841 0.379", "H 1.618 -0.773 0.306", "H -1.241 -2.195 1.899", "H -1.164 1.682 0.218"], "saddle 4": ["O -3.267 2.311 0.712", "Ge -1.765 1.359 0.532", "O -0.624 2.644 0.122", "O -1.989 0.192 -0.831", "N -1.190 0.282 1.875", "Ge 0.597 -2.194 0.532", "F -1.117 -2.530 0.827", "F 1.336 -3.540 -0.343", "F 0.983 -2.894 2.157", "O 1.612 -0.113 -2.637", "O 1.802 1.572 -0.496", "O -0.001 -1.446 -1.142", "O 1.728 -0.829 0.760", "H -4.010 1.772 1.028", "H 1.820 0.748 0.052", "H -2.343 0.595 -1.640", "H 0.280 2.295 -0.087", "H 2.453 -0.555 -2.830", "H 1.833 0.611 -2.001", "H 2.588 2.080 -0.244", "H -1.848 -0.464 2.107", "H -0.796 -0.822 -1.065", "H 0.691 -0.976 -1.735", "H 2.175 -0.891 1.620", "H -0.949 0.794 2.725"], "the products' complex": ["O 3.346 1.392 -0.844", "Ge 1.903 0.425 -0.537", "O 0.671 0.744 -1.749", "O 2.458 -1.229 -0.392", "N 1.195 0.936 1.181", "Ge -2.109 -0.805 0.488", "F -3.719 -1.428 0.893", "F -1.748 -2.392 -0.385", "F -2.527 0.764 1.368", "O -0.813 2.899 1.023", "O 0.720 -3.011 -1.338", "O -1.893 0.073 -1.064", "O -0.771 -1.077 1.647", "H 3.155 2.337 -0.966", "H 1.940 1.101 1.868", "H 1.795 -1.892 -0.747", "H -0.187 -2.792 -1.033", "H -0.239 0.440 -1.497", "H -0.938 3.245 0.126", "H 0.678 -2.959 -2.305", "H 0.590 1.791 1.110", "H -2.230 0.981 -0.982", "H -1.508 2.216 1.129", "H -0.343 -1.933 1.480", "H 0.573 0.174 1.527"], "saddle 5": ["O 1.593 -0.075 -2.644", "Ge 0.979 -1.245 -1.483", "O 2.051 -1.488 -0.080", "O 0.760 -2.745 -2.397", "N -0.633 -0.649 -0.697", "Ge -1.227 1.359 -0.547", "F -1.749 3.100 -0.574", "F -0.390 1.639 -2.181", "F -2.744 0.839 -1.428", "O -0.710 -0.549 2.933", "O 1.519 0.317 1.848", "O 0.427 1.815 0.300", "O -1.940 1.011 1.118", "H 1.000 0.711 -2.641", "H 2.955 -1.759 -0.315", "H 0.575 -3.511 -1.827", "H -0.669 -1.017 0.261", "H -1.242 0.024 2.317", "H -0.909 -0.230 3.827", "H 0.978 1.085 1.074", "H -1.411 -1.102 -1.193", "H 1.082 2.145 -0.335", "H 1.839 -0.411 1.257", "H -2.884 0.806 1.037", "H 0.750 -0.070 2.370"], "intermediate 5": ["O 1.305 -0.220 -2.475", "Ge 0.812 -1.338 -1.211", "O 1.981 -1.504 0.125", "O 0.592 -2.981 -1.836", "N -0.737 -0.683 -0.350", "Ge -1.256 1.362 -0.380", "F -1.893 3.068 -0.274", "F -1.861 1.055 1.349", "F -2.878 0.776 -1.015", "O -0.529 -0.257 3.286", "O 1.587 0.361 1.953", "O 0.409 1.828 0.350", "O -0.580 1.577 -2.099", "H 0.658 0.549 -2.461", "H 2.874 -1.766 -0.157", "H 0.182 -2.995 -2.717", "H -0.699 -0.974 0.635", "H -1.141 0.178 2.649", "H -0.773 -1.196 3.279", "H 1.107 1.034 1.266", "H -1.555 -1.162 -0.746", "H 1.006 2.174 -0.333", "H 1.856 -0.407 1.371", "H -1.288 1.489 -2.756", "H 0.822 0.030 2.545"], "saddle 6": ["O 1.296 -0.349 -2.495", "Ge 0.773 -1.597 -1.358", "O 1.904 -1.727 0.048", "O 0.951 -3.083 -2.331", "N -0.808 -1.149 -0.585", "Ge -1.132 2.021 -0.344", "F -1.303 3.785 -0.198", "F 0.603 2.087 0.307", "F -2.826 1.795 -1.017", "O -0.298 -0.219 2.992", "O 1.791 0.247 1.677", "O -0.423 1.681 -1.964", "O -1.645 1.306 1.228", "H 0.766 0.471 -2.329", "H 2.791 -2.047 -0.189", "H 0.760 -3.886 -1.819", "H -1.009 -1.671 0.270", "H -0.867 0.350 2.409", "H -0.327 0.188 3.872", "H 1.430 0.994 1.118", "H -1.605 -1.227 -1.218", "H -1.141 1.528 -2.600", "H 1.905 -0.549 1.044", "H -2.578 1.043 1.170", "H 0.993 0.009 2.311"]}, "run_times": ["search by a learned potential (OrbMol-v2) plus a model of solvation (25 atoms): 625 s on 32 vCPUs (AMD EPYC).", "convergence of saddles, with the descents to their ends, by B3LYP-D4 in C-PCM water, in PySCF, 7 runs (25 atoms): 394 to 816 s each on 16 vCPUs (AMD EPYC, Intel Xeon).", "relaxation of the lowest candidates by B3LYP-D4 in C-PCM water, in PySCF, 7 runs (25 atoms): 401 to 698 s each on 16 vCPUs (AMD EPYC).", "vibrations by B3LYP-D4 in C-PCM water, in PySCF, 14 runs (25 atoms): 438 to 917 s each on 32 vCPUs (AMD EPYC, Intel Xeon).", "search by a learned potential (OrbMol-v2) plus a model of solvation, 2 runs (12 to 13 atoms): 117 to 287 s each on 16 vCPUs (AMD EPYC).", "relaxation of the lowest candidates by B3LYP-D4 in C-PCM water, in PySCF (13 atoms): 312 s on 8 vCPUs (Intel Xeon).", "vibrations by B3LYP-D4 in C-PCM water, in PySCF (13 atoms): 215 s on 16 vCPUs (Intel Xeon).", "relaxation of the lowest candidates by B3LYP-D4 in C-PCM water, in PySCF, 4 runs (3 to 12 atoms): 17 to 133 s each on 4 vCPUs (AMD EPYC).", "vibrations by B3LYP-D4 in C-PCM water, in PySCF, 4 runs (3 to 12 atoms): 7 to 235 s each on 4 vCPUs (AMD EPYC, Intel Xeon).", "search by a learned potential (OrbMol-v2) plus a model of solvation, 3 runs (3 to 10 atoms): 10 to 231 s each on 4 vCPUs (AMD EPYC).", "def2-TZVPD single points in PySCF, in four functionals in SMD water, and in ωB97M-V also in C-PCM and a vacuum, 14 runs (25 atoms): 533 to 826 s each on 8 vCPUs (AMD EPYC).", "def2-TZVPD single points in PySCF, in four functionals in SMD water, and in ωB97M-V also in C-PCM and a vacuum, 5 runs (3 to 13 atoms): 18 to 296 s each on 4 vCPUs (AMD EPYC, Intel Xeon)."]}